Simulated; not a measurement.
{"formula": "Pd6Pt3Ga", "space_group": "P2_1/m", "property": "electric field gradients and quadrupole couplings", "method": {"name": "r²SCAN", "program": "our DFT code", "known_error": "These runs use's own PAW data, which differ from the ground state's."}, "notes": ["The gradients are for atoms at rest. Vzz is the tensor's principal value of largest size. A coupling is the size of eQVzz/h, for the isotope's tabulated quadrupole moment Q (Stone, IAEA, INDC(NDS)-0833, 2021). A site's number counts its element's sites in the structure's order.", "Spin–orbit coupling is left out, which can move the gradients at and beside Pt. In our tests it moved some heavy elements' by next to nothing, and Bi's in Bi₂Se₃ by over half."], "caution": "Some of these results are doubtful; see the notes after them.", "structure": {"cell": {"a": 8.618, "b": 3.933, "c": 8.79, "beta": 92.39}, "sites": [["Pd", "2e", 0.0461, 0.25, 0.3936], ["Pd", "2e", 0.1561, 0.25, 0.6898], ["Pd", "2e", 0.2296, 0.25, 0.9929], ["Pd", "2e", 0.4504, 0.25, 0.5978], ["Pd", "2e", 0.6516, 0.25, 0.2009], ["Pd", "2e", 0.8739, 0.25, 0.8227], ["Pt", "2e", 0.3446, 0.25, 0.2921], ["Pt", "2e", 0.5526, 0.25, 0.9007], ["Pt", "2e", 0.7502, 0.25, 0.5133], ["Ga", "2e", 0.9359, 0.25, 0.1195]], "relaxed_in": "r²SCAN", "starting_structure": "a calculated one from the Alexandria database"}, "values": {"sites": {"Pd1": {"Vzz_1e21_V_per_m2": 2.44, "asymmetry": 0.28, "isotope": "105Pd", "quadrupole_coupling_size_MHz": 39.0, "highest_NQR_line_MHz": 11.5}, "Pd2": {"Vzz_1e21_V_per_m2": 1.48, "asymmetry": 0.28, "isotope": "105Pd", "quadrupole_coupling_size_MHz": 23.7, "highest_NQR_line_MHz": 7.0}, "Pd3": {"Vzz_1e21_V_per_m2": 3.94, "asymmetry": 0.7, "isotope": "105Pd", "quadrupole_coupling_size_MHz": 62.8, "highest_NQR_line_MHz": 17.5}, "Pd4": {"Vzz_1e21_V_per_m2": 2.47, "asymmetry": 0.22, "isotope": "105Pd", "quadrupole_coupling_size_MHz": 39.5, "highest_NQR_line_MHz": 11.7}, "Pd5": {"Vzz_1e21_V_per_m2": 2.42, "asymmetry": 0.27, "isotope": "105Pd", "quadrupole_coupling_size_MHz": 38.7, "highest_NQR_line_MHz": 11.4}, "Pd6": {"Vzz_1e21_V_per_m2": 4.5, "asymmetry": 0.58, "isotope": "105Pd", "quadrupole_coupling_size_MHz": 71.8, "highest_NQR_line_MHz": 20.4}, "Pt1": {"Vzz_1e21_V_per_m2": -3.94, "asymmetry": 0.24, "Vzz_axis": "at 47° to its shortest bond (to Pd)"}, "Pt2": {"Vzz_1e21_V_per_m2": -2.81, "asymmetry": 0.8, "Vzz_axis": "at 54° to its shortest bond (to Pd)"}, "Pt3": {"Vzz_1e21_V_per_m2": 2.29, "asymmetry": 0.75, "Vzz_axis": "along b"}, "Ga": {"Vzz_1e21_V_per_m2": 3.01, "asymmetry": 0.73, "isotope": "69Ga", "quadrupole_coupling_size_MHz": 12.5, "highest_NQR_line_MHz": 6.76}}}, "ground_state": {"method": "r²SCAN", "program": "our DFT code", "energy_above_hull_meV_per_atom": 14, "magnetic_order": "none"}, "notes_on_the_results": {"notes": ["At Pt3, a coarser mesh of k-points changes the gradient by 8%.", "By Löwdin's projections in our DFT code, Pt1's d orbitals hold 8.97 electrons, and dxy + dx²−y² − (dxz + dyz)/2 − dz² is −0.12, with z along the axis of Vzz; Pt2's d orbitals hold 8.99 electrons, and dxy + dx²−y² − (dxz + dyz)/2 − dz² is −0.10, with z along the axis of Vzz; Pt3's d orbitals hold 8.98 electrons, and dxy + dx²−y² − (dxz + dyz)/2 − dz² is +0.06, with z along the axis of Vzz. These counts move charge from anions to cations, so they compare only between sites with like neighbours, and to about 0.03 electron. A positive imbalance makes Vzz more positive, but uneven p orbitals, which aren't counted, often outweigh it.", "The gradient at Pd1, Pd2, Pd3, Pd4, Pd5, Pd6, Pt1, Pt2 and Pt3 is what is left of large parts that cancel. In our repeats of gradients over 0.3 × 10²¹ V/m² that passed our other checks, our DFT code's and VASP's sizes differed by over a quarter at 3 of 36 sites of Pd.", "At Pd1, Pd2, Pd3, Pd4, Pd5, Pd6 and Ga, a coarser mesh of k-points may change the gradient by up to a quarter, or by 0.04 × 10²¹ V/m² where it is small.", "We haven't compared a gradient at Pt1, Pt2 and Pt3 with measurement, so the known error doesn't cover it.", "Where the asymmetry is near 1, Vzz's sign and axis say little."]}, "run_times": {"this_property": ["Our DFT code, r²SCAN single point with electric field gradients (20 atoms, 660 k-points): 72 s on 16 vCPUs (Intel Xeon).", "Our DFT code, r²SCAN single point with electric field gradients on a coarser k-mesh as a check (20 atoms, 288 k-points): 98 s on 4 vCPUs (Intel Xeon).", "Our DFT code, r²SCAN single point (20 atoms, 288 k-points): 58 s on 16 vCPUs (Intel Xeon).", "Together these used 41 vCPU-minutes."]}}